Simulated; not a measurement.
{"formula": "MnNi4Ir", "space_group": "Cmmm", "property": "plasma frequency and Fermi velocity", "method": {"name": "r²SCAN", "program": "The DFT code and BoltzTraP2 26.3.1", "known_error": "In our tests on 28 metals, its plasma frequencies missed the measured ones by 13% in the median and were mostly too high, most of all in the magnets Fe and FeSn, at 1.7 and 2.6 times the measured."}, "notes": ["BoltzTraP2 interpolated the bands from 3284 irreducible k-points. The sums over the Fermi surface are at 300 K, without spin–orbit coupling. The plasma frequency is Drude's, unscreened. All electrons are taken to have one mean free path λ, which isn't calculated. Correlations that make electrons heavier are left out.", "These are the figures of the magnetic order that is given, and can change much with that order.", "The remaining notes are on the crystal's structure and ground state.", "r²SCAN can give a metal moments that are too large, or that the real one lacks, and can choose the wrong order."], "structure": {"cell": {"a": 3.604, "b": 10.715, "c": 3.623}, "sites": [["Mn", "2a", 0, 0, 0], ["Ni", "4i", 0, 0.3282, 0], ["Ni", "4j", 0, 0.1727, 0.5], ["Ir", "2c", 0.5, 0, 0.5]], "relaxed_in": "r²SCAN", "starting_structure": "a calculated one from the Alexandria database"}, "values": {"plasma_frequency_eV": 4.54, "rms_fermi_velocity_1e5_m_per_s": 3.5, "resistivity_times_mean_free_path_1e-16_ohm_m2": 10.0, "lowest_plasma_frequency_eV": 4.02, "highest_plasma_frequency_eV": 5.12, "resistivity_times_mean_free_path_along_best_axis_1e-16_ohm_m2": 8.14, "resistivity_times_mean_free_path_along_worst_axis_1e-16_ohm_m2": 13.0, "spin_polarisation_of_current_percent": 46}, "ground_state": {"method": "r²SCAN", "program": "dft", "energy_above_hull_meV_per_atom": 50, "magnetic_order": "ferromagnetic"}, "notes_on_the_results": {"notes": ["The plasma frequency is 5.12 eV along a, 4.41 along c and 4.02 along b, with a root mean square of 4.54.", "The resistivity times λ is 8.14 × 10⁻¹⁶ Ω m² along a, 10.1 along c and 13.0 along b, with a harmonic mean of 10.0.", "The mean plasma frequency is 3.88 eV for the majority spin and 2.36 eV for the minority spin, which add in squares. In these sums the two spins have 0.29 and 0.46 states per eV and atom, with root-mean-square velocities of 4.81 and 2.32 × 10⁵ m/s. With one relaxation time, the current's spin polarisation is 46%, in favour of the majority spin."]}, "run_times": {"this_property": ["r²SCAN single point with band energies, 13 runs (6 atoms, 1,344 k-points, spin-polarised): from 16 s (bands at 320 k-points) to 41 s (bands at 548 k-points) on 16 vCPUs (Intel Xeon), summing to 6.2 min.", "BoltzTraP2, band interpolation and Boltzmann transport, 3 runs (6 atoms, 16 bands): from 11 s (170 irreducible k-points) to 19 s (1,156 irreducible k-points) on 4 vCPUs (AMD EPYC), summing to 43 s.", "BoltzTraP2, band interpolation and Boltzmann transport (6 atoms, 16 bands, 3,284 irreducible k-points): 64 s on 32 vCPUs (AMD EPYC).", "Together these used 2.3 vCPU-hours."]}}